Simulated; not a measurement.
{"formula": "K4ZnAs2", "space_group": "R-3m", "property": "doping limits", "method": {"name": "r²SCAN+rVV10 supercells of the charged native defects, at one k-point, corrected for their size, and set against HSE06's band edges", "program": "VASP 6.6.1, with our DFT code for the band edges and the permittivity, and pydefect 0.10.1 for the correction", "known_error": "Where two crystals' limits differed by 0.75 eV or more, the one with the lower value had reached the higher measured carrier density in 26 of 26 p-type pairs, mostly against three oxides, and 36 of 47 n-type ones, and in wide gaps the limits can be too hopeful by 0.7 eV or more."}, "notes": ["The limits are from vacancies of K, Zn and As; interstitial K, Zn and As; the antisites As on K, As on Zn, K on As, Zn on As, Zn on K and K on Zn. Net charges are in brackets, with any spin. With its electrons paired, each is taken at its usual charges, or, if it has none, at growing charges of both signs, up to one that is too great for it, and beyond 4 only as far as its ions' full charges lead. Unpaired electrons are tried where one of those states has a level for them. A listed state needn't be the defect's stable one anywhere in the gap, and at a high charge may include carriers that the host traps beside it. The supercell has 56 atoms, and its images lie 11.4 Å apart. There, at one mean-value k-point, away from Γ, VASP relaxed 84 defect structures with PBEsol, and then, with r²SCAN+rVV10, each defect's best at each charge that it held. A relaxation stops, often at its first step in the second functional, once it is predicted to gain under 4 meV more in the first or 8 meV in the second, and that gain is counted. One that runs out of steps may have up to 50 meV left. The size correction (after Kumagai and Oba) uses a static permittivity of 6.4 to 10.3 by axis.", "A limit is the Fermi level at which the first of these native defects costs nothing, and says nothing of whether a dopant dissolves or is shallow.", "The remaining notes are on the crystal's structure and ground state.", "The gap in r²SCAN+rVV10 is typically 20 to 30% too narrow, by our tests."], "values": {"host_band_gap_eV": 1.43, "p_type_limit_above_valence_band_eV": 0.73, "n_type_limit_below_conduction_band_eV": -1.09, "growth_for_these_limits": "the best for each doping"}, "structure": {"cell": {"a": 5.69, "c": 26.706}, "sites": [["K", "6c", 0, 0, 0.2085], ["K", "6c", 0, 0, 0.3829], ["Zn", "3a", 0, 0, 0], ["As", "6c", 0, 0, 0.0854]], "relaxed_in": "r²SCAN+rVV10", "starting_structure": "a measured one from the Crystallography Open Database"}, "ground_state": {"method": "r²SCAN+rVV10", "program": "our DFT code", "energy_above_hull_meV_per_atom": 0, "magnetic_order": "none"}, "notes_on_the_results": {"notes": ["Aligned by the mean electrostatic potential, HSE06's valence-band top lies 0.21 eV below r²SCAN+rVV10's, and its conduction-band bottom 0.13 eV above r²SCAN+rVV10's, whose gap is 1.09 eV with the supercell's settings. The chemical potentials are bounded by the crystal's competing phases, calculated in our DFT code with r²SCAN+rVV10 at 0 K. Any lower form of its own formula is ignored.", "p-type limit: 0.73 eV, counted from the valence-band top into the gap. With the Fermi level there, interstitial K (+) costs nothing. This is in the growth that favours p-type doping most, with chemical potentials, counted from the elements at 0 K, of −0.52 eV for K, −0.59 eV for Zn and −0.67 eV for As, in equilibrium with solid KZnAs from the Materials Project and solid K₅As₄ from the Materials Project.", "In that growth, with the Fermi level at the valence-band top, the formation energies, in the order in which the donors would pin it, are −0.73 eV for interstitial K (+), 0.45 eV for K on As (2+), 0.24 eV for As on Zn (+), 0.70 eV for interstitial Zn (2+), 1.38 eV for interstitial As (3+), 1.14 eV for interstitial As (2+, spin 1/2), 0.84 eV for the As vacancy (+), 1.82 eV for As on K (2+), 1.00 eV for Zn on K (+), 1.04 eV for interstitial As (+), 2.73 eV for Zn on As (2+, spin 1/2), 1.39 eV for interstitial Zn (+, spin 1/2), 1.88 eV for As on K (+, spin 1/2) and 2.53 eV for Zn on As (+). Where a defect costs more at a greater charge, by these energies it never takes that charge with the Fermi level in the gap. For a lower form of K on As (2+) there is only a rough estimate from PBEsol, by which it would pin the Fermi level later. Interstitial K (+) has 8 K at 3.64 Å and 6 As at 3.78 to 3.82 Å.", "n-type limit: −1.09 eV, counted from the conduction-band bottom into the gap, and so inside the band. Only with the Fermi level there would the K vacancy (−) cost nothing. This is in the growth that favours n-type doping most, with chemical potentials, counted from the elements at 0 K, of 0.00 eV for K, −0.11 eV for Zn and −1.94 eV for As, in equilibrium with elemental K and solid KZn₁₃ from the Materials Project.", "In that growth, with the Fermi level at the conduction-band bottom, the formation energies, in the order in which the acceptors would pin it, are 1.09 eV for the K vacancy (−), 2.26 eV for the Zn vacancy (2−), 2.66 eV for Zn on As (2−, spin 1/2), 4.11 eV for Zn on As (3−), 1.45 eV for K on Zn (−), 4.48 eV for interstitial As (3−), 6.14 eV for As on K (4−), 4.88 eV for As on K (3−, spin 1/2), 1.63 eV for Zn on As (−, spin 1), 3.43 eV for interstitial As (2−, spin 1/2), 1.72 eV for the Zn vacancy (−, spin 1/2), 1.86 eV for the As vacancy (−, spin 1), 3.73 eV for As on K (2−), 2.47 eV for interstitial As (−) and 3.40 eV for As on K (−, spin 1/2). Where a defect costs more at a greater charge, by these energies it never takes that charge with the Fermi level in the gap. Around the K vacancy (−), its 4 nearest As (at first 3.29 to 3.45 Å away) move about 0.15 Å outwards, and its 6 nearest K (at first 3.85 to 3.97 Å away) move by 0.2 to 0.4 Å inwards.", "The As vacancy (3+), the As vacancy (2+), As on K (4+), As on K (3+), As on Zn (3+), As on Zn (2+), K on As (4+), K on As (3+) and Zn on As (3+) are left out, since each doesn't hold that charge here, and takes electrons from the valence band or from distant atoms. The As vacancy (3−), the As vacancy (2−) and K on As (2−) are left out, since each doesn't hold that charge here, and gives electrons to the conduction band or to distant atoms. Whether a defect holds a charge was tested only in PBEsol or r²SCAN, so a state that is left out might be held with the Fermi level between r²SCAN's band edge and HSE06's. The n-type limit lies beyond r²SCAN's own band edge, so such a state could pin the Fermi level sooner. A hole or an electron in a wide orbital that is made of a band's own states is taken to move with that band's edge from r²SCAN to HSE06. The formation energies above include that change, which is 0.13 eV for the As vacancy (−, spin 1). Far inside a band, a charge state that wasn't calculated can form first. So may one that the defect doesn't hold at the band's edge. Such a limit can therefore be too hopeful, by up to about 1 eV."]}, "run_times": {"this_property": ["Our DFT code, r²SCAN single point, 2 runs (7 atoms): 5 s (32 k-points) and 8 s (196 k-points) on 4 vCPUs (AMD EPYC).", "Our DFT code, r²SCAN single point with band energies, 3 runs (7 atoms, 32 k-points): from 6 s (bands at 12 k-points) to 10 s (bands at 47 k-points) on 4 vCPUs (AMD EPYC), summing to 23 s.", "Our DFT code, HSE06 single point (7 atoms, 64 k-points): 46 s on 16 vCPUs (AMD EPYC).", "Our DFT code, r²SCAN single point with band energies (7 atoms, 108 k-points, bands at 4 k-points): 6 s on 4 vCPUs (AMD EPYC).", "Our DFT code, r²SCAN DFPT Γ-point phonons, permittivity and Born charges with their ground state (7 atoms, 108 k-points, further k-points of its own for the field's response): 30 s on 16 vCPUs (AMD EPYC).", "pydefect, finite-size charge corrections, 116 runs: 2 to 4 s each on 4 vCPUs, summing to 4.1 min.", "Its runs, timed or not, include those on the perfect crystal, and any on an element, but not those behind its hull of competing phases."]}}